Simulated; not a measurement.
{"formula": "Sc6Ru5Sb", "space_group": "Immm", "property": "electric field gradients and quadrupole couplings", "method": {"name": "r²SCAN", "program": "dft", "known_error": "In our tests on 74 crystals, 83 quadrupole couplings of various elements lay typically 10% from the measured ones, and within 25% four times in five, though small ones can be far off."}, "notes": ["The gradients are for atoms at rest. Vzz is the tensor's principal value of largest size. A coupling is the size of eQVzz/h, for the isotope's tabulated quadrupole moment Q (Stone, IAEA, INDC(NDS)-0833, 2021). A site's number counts its element's sites in the structure's order.", "Spin–orbit coupling is left out, which can move the gradients at and beside Sb. In our tests it moved some heavy elements' by next to nothing, and Bi's in Bi₂Se₃ by over half."], "caution": "Some of these results are doubtful; see the notes after them.", "values": {"sites": {"Sc1": {"Vzz_1e21_V_per_m2": -1.59, "asymmetry": 0.81, "isotope": "45Sc", "quadrupole_coupling_size_MHz": 8.47, "highest_NQR_line_MHz": 1.69}, "Sc2": {"Vzz_1e21_V_per_m2": 1.48, "asymmetry": 0.0, "isotope": "45Sc", "quadrupole_coupling_size_MHz": 7.87, "highest_NQR_line_MHz": 1.69}, "Ru1": {"Vzz_1e21_V_per_m2": 9.04, "asymmetry": 0.47, "isotope": "101Ru", "quadrupole_coupling_size_MHz": 101, "highest_NQR_line_MHz": 29.0}, "Ru2": {"Vzz_1e21_V_per_m2": null}, "Ru3": {"Vzz_1e21_V_per_m2": -5.76, "asymmetry": 0.01, "isotope": "101Ru", "quadrupole_coupling_size_MHz": 64.1, "highest_NQR_line_MHz": 19.2}, "Sb": {"Vzz_1e21_V_per_m2": -2.17, "asymmetry": 0.67, "Vzz_axis": "along c", "isotope": "121Sb", "quadrupole_coupling_size_MHz": 28.5, "highest_NQR_line_MHz": 7.95}}}, "structure": {"cell": {"a": 4.551, "b": 6.655, "c": 13.619}, "sites": [["Sc", "4g", 0, 0.2242, 0], ["Sc", "8l", 0, 0.263, 0.3259], ["Ru", "2b", 0, 0.5, 0.5], ["Ru", "4i", 0, 0, 0.1682], ["Ru", "4j", 0.5, 0, 0.3387], ["Sb", "2c", 0.5, 0.5, 0]], "relaxed_in": "r²SCAN", "starting_structure": "a calculated one from the Alexandria database"}, "ground_state": {"method": "r²SCAN", "program": "dft", "energy_above_hull_meV_per_atom": 0, "magnetic_order": "none"}, "notes_on_the_results": {"notes": ["In 10²¹ V/m², Vzz comes out as +0.6 (asymmetry 0.97) at Ru2. That isn't given as a value, since it changes much with the k-points.", "At Sb, a coarser mesh of k-points changes the gradient by 19%.", "By Löwdin's projections, Sb's p orbital along the axis of Vzz holds 1.29 electrons, and the two across it 1.27 each on average. These counts move charge from anions to cations, so they compare only between sites with like neighbours, and to about 0.03 electron. In our tests an imbalance of under 0.2 electron followed the gradient poorly.", "At Sc1, Sc2, Ru1 and Ru3, a coarser mesh of k-points may change the gradient by up to a quarter, or by 0.04 × 10²¹ V/m² where it is small.", "Where the asymmetry is near 1, Vzz's sign and axis say little."]}, "run_times": {"this_property": ["r²SCAN single point with electric field gradients (12 atoms, 960 k-points): 17 s on 16 vCPUs (AMD EPYC).", "r²SCAN single point with electric field gradients (12 atoms, 432 k-points): 28 s on 4 vCPUs (AMD EPYC).", "r²SCAN single point (12 atoms, 432 k-points): 40 s on 4 vCPUs (AMD EPYC).", "Together these used 9.1 vCPU-minutes."]}}